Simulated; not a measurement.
{"formula": "NaUI4Br2", "space_group": "C2", "property": "orbital make-up of the electronic states", "method": {"name": "r²SCAN+U (U = 1 eV on uranium), with Löwdin's projections of the states", "program": "dft", "known_error": "We haven't tested it with a U on an f shell, and without a U another choice of orbitals often changes a share by 10 to 60% of itself, and typically moves a centre by 0.1 eV, or by 0.3 for an early metal's d and 0.7 for a metal's p."}, "notes": ["The DFT code projects the states on free atoms' orbitals, made orthogonal by Löwdin's method, and our own script averages over energy, so counts and shares are approximate.", "A shell's centre is the mean energy of the middle 80% of its filled states, over all its element's atoms, and its marks are the means around their 10% and 90% points. Its count includes its share of the bonds, so a formally empty shell has one too.", "Energies are from the valence-band top, and states are counted down to −12 eV, or −17 for U 6d, I 5p and Br 4p. A shell may have gaps between its marks, so its centre is a mean and needn't be a level. Weight in a distant band can pull a mark far out, and the centre too.", "The U lowers the filled states of the shell that it acts on and raises the empty ones, so these figures depend on its size.", "In reality the 5f states of U are much changed by spin–orbit coupling and by correlation, which are left out, so their figures are only a rough guide.", "The shares of the highest filled and the lowest empty state are means over any states that are degenerate with them. Those within 0.3 eV can differ, since a flatter band nearby can outweigh that state.", "The rest of the states lies in shells that aren't named, such as most elements' outer s, or in no orbital, as between the atoms. Most metals' empty p shells aren't projected on, so their neighbours' counts and shares take in part of that weight.", "The d shell of U is wide enough to take in part of the neighbours' states, so its weight in the filled states can be too high.", "These states are calculated without spin–orbit coupling, which would split Br 4p and I 5p.", "The remaining notes are on the crystal's structure and ground state.", "The ground state's moments on uranium are the spins alone, without the orbital moments that spin–orbit coupling brings. The real moments on uranium, and their order, may be quite different, or they may vanish.", "In our tests on UO₂, CeO₂ and CeF₃, the gap in r²SCAN+U was about 1 to 3 eV too narrow (against the measured gaps in Chen and Kaltsoyannis, J. Phys. Chem. C 126, 11426, 2022; Lukens et al., Chemical Science, 2023; and Itoh et al., Journal of Luminescence, 2009).", "With spin–orbit coupling a gap in r²SCAN+U is usually too narrow, so it needn't be nearer the real one than the gap without.", "r²SCAN+U can choose the wrong magnetic order, or give one to a crystal that really has none."], "caution": "The crystal's structure or ground state is in some doubt; see the notes after the results.", "values": {"filled_shells": {"U 6d": {"electrons_per_atom": 2.6, "centre_eV": null, "lower_mark_eV": null, "upper_mark_eV": -1.3}, "U 5f": {"electrons_per_atom": 2.8, "centre_eV": -1.01, "lower_mark_eV": -1.6, "upper_mark_eV": -0.6}, "I 5p": {"electrons_per_atom": 5.2, "centre_eV": -1.11, "lower_mark_eV": -2.3, "upper_mark_eV": -0.2}, "Br 4p": {"electrons_per_atom": 5.3, "centre_eV": -1.95, "lower_mark_eV": -3.0, "upper_mark_eV": -0.9}}, "shares_within_0.3_eV_of_the_valence_band_top_percent": {"I 5p": 88, "Br 4p": 8, "U 5f": 3, "U 6d": 1, "the rest": 1}, "shares_within_0.3_eV_of_the_conduction_band_bottom_percent": {"U 5f": 67, "I 5p": 23, "Br 4p": 8, "the rest": 2}, "shares_of_the_highest_filled_state_percent": {"I 5p": 83, "Br 4p": 14, "U 5f": 3}, "shares_of_the_lowest_empty_state_percent": {"U 5f": 70, "I 5p": 23, "Br 4p": 4, "the rest": 2}}, "structure": {"cell": {"a": 7.607, "b": 12.643, "c": 7.529, "beta": 111.85}, "sites": [["Na", "2a", 0, 0, 0], ["U", "2b", 0, 0.1951, 0.5], ["I", "4c", 0.2371, 0.1919, 0.2695], ["I", "4c", 0.2462, 0.0294, 0.7443], ["Br", "4c", 0.2245, 0.3444, 0.7293]], "relaxed_in": "r²SCAN+U (U = 1 eV on uranium)", "starting_structure": "a calculated one, made by putting other elements into a structure from the Materials Project or the Crystallography Open Database and relaxing it with the learned potential PET-OMat"}, "ground_state": {"method": "r²SCAN+U", "program": "dft", "energy_above_hull_meV_per_atom": 46, "magnetic_order": "antiferromagnetic"}, "notes_on_the_results": {"notes": ["Part of U 6d lies far down, among the s bands, which pull its lower mark down to −12.2 eV, and can pull its centre too, which comes out at −3.41 eV, so neither is given as a value.", "The remaining notes are on the crystal's structure and ground state.", "The electrons with a U may settle in several states, and this is the lowest that a search found in this cell."]}, "run_times": {"this_property": ["r²SCAN+U single point with density of states (16 atoms, 36 k-points, 288-point k-mesh for the density of states, spin-polarised): 1.7 min on 16 vCPUs (AMD EPYC)."]}}